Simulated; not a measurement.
{"formula": "Rb2Fe2US4", "space_group": "C2/m", "property": "magnetic ground state among collinear orders", "method": {"name": "r²SCAN", "program": "dft", "known_error": "On compounds of Ce, Yb and the actinides in our tests, it told rightly whether a magnet has a net moment or is an antiferromagnet in 29 of 41, and gave moments to 30 of 43 that have no magnetic order. Its competing phases and elements may have used any of our builds. Put on one zero, their energies agreed within 0.13 meV per atom in nine of ten, but about one magnetic run in fifty ended in another state."}, "notes": ["The moments are spins alone, and a site's is that within a sphere whose radius is about 0.4 of its atom's shortest bond.", "A label such as S1 counts that element's sites, in the structure's order.", "The values with spin–orbit coupling rest on a further run, with no atom moved and the spins started along c. All the others leave it out. A small change in an actinide's spin doesn't show that the coupling matters little.", "A partly filled 5f shell has several states in r²SCAN, and a calculation can end in one that is up to 0.1 eV per atom above the lowest, with another gap and another ranking of the magnetic orders. In our tests, r²SCAN's volumes for metals with moments on uranium ran from 4% too small to 7% too large.", "The moments on uranium are the spins alone, without the orbital moment, which opposes the spin and is usually as large or larger. The real moments on uranium, and their order, may be quite different, and in many such metals they vanish.", "r²SCAN can give a metal moments that are too large, or that the real one lacks, and can choose the wrong order.", "r²SCAN puts the magnetic metals Cr, Fe and Co too low in energy beside many of their compounds, so this crystal's energy above the hull may be too high."], "caution": "Some of these results are doubtful; see the notes after them.", "values": {"magnetic_order": "ferrimagnetic", "kind_of_order_is_decided_in_this_method": true, "net_moment_μB_per_formula_unit": 4.0, "magnetisation_T": 0.22, "site_moments_μB": {"Fe": 3.02, "U": -2.24, "S1": 0.1, "S2": 0.07}, "spin_polarisation_at_fermi_level_percent": -100, "whole_band_gap_of_the_insulating_spin_eV": 1.82, "with_spin_orbit": {"sizes_of_spin_moments_μB": {"Fe": 3.01, "U": 2.1}, "net_spin_moment_μB_per_formula_unit": 4.1}, "without_it_on_the_same_k_points": {"sizes_of_spin_moments_μB": {"Fe": 3.02, "U": 2.24}, "net_spin_moment_μB_per_formula_unit": 4.0}, "list_of_orders": [{"order": "the ground state's order (spins opposed in none of the Fe–Fe pairs at 2.73 Å, all of the Fe–U pairs at 3.33 Å, all at 4.56 Å and all at 7.65 Å)", "energy_meV_per_magnetic_atom": 0}, {"order": "the ground state's order (spins opposed in none of the Fe–Fe pairs at 2.73 Å, all of the Fe–U pairs at 3.33 Å, all at 4.56 Å and all at 7.65 Å) with another filling of the orbitals", "energy_meV_per_magnetic_atom": 12.6}, {"order": "spins opposed in none of the Fe–Fe pairs at 2.73 Å, all of the Fe–U pairs at 3.33 Å, all at 4.56 Å and none at 7.65 Å", "energy_meV_per_magnetic_atom": 14.0}, {"order": "spins opposed in all of the Fe–Fe pairs at 2.73 Å, all of the Fe–U pairs at 3.33 Å, none at 4.56 Å and all at 7.65 Å", "energy_meV_per_magnetic_atom": 37}]}, "structure": {"cell": {"a": 14.491, "b": 3.853, "c": 8.054, "beta": 109.2}, "sites": [["Rb", "4i", 0.1335, 0, 0.5474], ["Fe", "4i", 0.3122, 0, 0.0243], ["U", "2a", 0, 0, 0], ["S", "4i", 0.2005, 0, 0.1742], ["S", "4i", 0.4706, 0, 0.2248]], "relaxed_in": "r²SCAN", "starting_structure": "a calculated one from the Alexandria database"}, "ground_state": {"method": "r²SCAN", "program": "dft", "energy_above_hull_meV_per_atom": 52}, "notes_on_the_results": {"notes": ["By their coarse meshes of k-points, the list's energies can be several meV off.", "The polarisation is averaged over about 0.1 eV, and is negative since it favours the minority spin.", "Spins are parallel out to 2.58 Å, and opposed in all of the Fe–U pairs at 3.39 Å and in none of the Fe–Fe pairs at 3.85 Å.", "This is the lowest state found from 14 collinear starts. The list's distances and energies, per Fe or U atom, are from rougher runs with fewer k-points, on the structure to which parallel spins first relaxed. Some spins of a parallel start turned over by themselves, so there is no relaxed parallel state to compare with. The list leaves out further states, from +38 up.", "It is a half-metal, with its gap in the majority spin. DFT can miss strong correlation in the 5f bands of uranium, so the real states at the Fermi level may be quite different."]}}